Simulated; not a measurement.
{"formula": "Y2Fe12P7", "space_group": "P-6", "property": "electric field gradients and quadrupole couplings", "method": {"name": "r²SCAN", "program": "dft", "known_error": "In our tests on 74 crystals, none a known magnet or with a U, 83 quadrupole couplings lay typically 10% from the measured ones, but small ones can be far off, and in four salts with nearly degenerate d orbitals Fe's Mössbauer splittings were mostly 1.6 to 3 times too large."}, "notes": ["The gradients are for atoms at rest. Vzz is the tensor's principal value of largest size. A site's number counts its element's sites in the structure's order.", "The remaining notes are on the crystal's structure and ground state.", "r²SCAN puts the magnetic metals Cr, Fe and Co too low in energy beside many of their compounds, so one that has been made can seem unstable, most of all where that element is among its competing phases.", "r²SCAN can give a metal moments that are too large, or that the real one lacks, and can choose the wrong order."], "caution": "Some of these results are doubtful; see the notes after them.", "values": {"sites": {"Y1": {"Vzz_1e21_V_per_m2": 0.8, "asymmetry": 0.64}, "Y2": {"Vzz_1e21_V_per_m2": -0.81, "asymmetry": 0.62}, "Fe1": {"Vzz_1e21_V_per_m2": 3.34, "asymmetry": 0.12}, "Fe2": {"Vzz_1e21_V_per_m2": 1.4, "asymmetry": 0.96, "Vzz_axis": "at right angles to c"}, "Fe3": {"Vzz_1e21_V_per_m2": 2.31, "asymmetry": 0.88}, "Fe4": {"Vzz_1e21_V_per_m2": -6.83, "asymmetry": 0.13, "Vzz_axis": "at right angles to c (towards a neighbouring P)"}, "P1": {"Vzz_1e21_V_per_m2": 4.47, "asymmetry": 0.17}, "P2": {"Vzz_1e21_V_per_m2": -2.59, "asymmetry": 0.59}, "P3": {"Vzz_1e21_V_per_m2": 1.23, "asymmetry": 0.7}}}, "structure": {"cell": {"a": 9.298, "c": 3.539}, "sites": [["Y", "1a", 0, 0, 0], ["Y", "1d", "1/3", "2/3", 0.5], ["Fe", "3j", 0.0963, 0.3822, 0], ["Fe", "3j", 0.397, 0.2251, 0], ["Fe", "3k", 0.0597, 0.7696, 0.5], ["Fe", "3k", 0.5415, 0.1157, 0.5], ["P", "1e", "2/3", "1/3", 0], ["P", "3j", 0.0743, 0.6188, 0], ["P", "3k", 0.2661, 0.0573, 0.5]], "relaxed_in": "r²SCAN", "starting_structure": "a calculated one from the Alexandria database"}, "ground_state": {"method": "r²SCAN", "program": "dft", "energy_above_hull_meV_per_atom": 39, "magnetic_order": "antiferromagnetic"}, "notes_on_the_results": {"notes": ["By Löwdin's projections, Fe1's d orbitals hold 6.93 electrons, and dxy + dx²−y² − (dxz + dyz)/2 − dz² is +0.09, with z along the axis of Vzz; Fe3's d orbitals hold 6.90 electrons, and dxy + dx²−y² − (dxz + dyz)/2 − dz² is +0.11, with z along the axis of Vzz; Fe4's d orbitals hold 6.78 electrons, and dxy + dx²−y² − (dxz + dyz)/2 − dz² is −0.21, with z along the axis of Vzz. These counts move charge from anions to cations, so they compare only between sites with like neighbours, and to about 0.03 electron. A positive imbalance makes Vzz more positive, but uneven p orbitals, which aren't counted, often outweigh it.", "At Y1, Y2, P1, P2 and P3, a coarser mesh of k-points may change the gradient by up to a quarter, or by 0.04 × 10²¹ V/m² where it is small.", "The gradients are those of the magnetic state, whose order, uneven filling of the orbitals or slight distortion can give a site a gradient or an asymmetry that the structure's symmetry forbids. Where it makes a site's atoms differ, the largest is given. Vzz runs from −2.77 to +3.34 at Fe1, from −1.25 to +1.40 at Fe2, from −2.15 to +2.31 at Fe3, from −6.83 to −3.55 at Fe4, from −2.59 to −2.31 at P2 and from −0.68 to +1.23 at P3.", "Where the asymmetry is near 1, Vzz's sign and axis say little.", "The remaining notes are on the crystal's structure and ground state.", "A non-collinear magnetic order, of which none was calculated, is likely to be lower.", "In its magnetic order, a distortion strains the crystal by up to 0.5% and shifts atoms by up to 0.05 Å, which is averaged out in the structure that is given."]}, "run_times": {"this_property": ["r²SCAN single point with electric field gradients, 2 runs (42 atoms, spin-polarised): 4.5 min (108 k-points) and 16 min (192 k-points) on 16 vCPUs (AMD EPYC).", "r²SCAN single point (42 atoms, 168 k-points, spin-polarised): 11 min on 16 vCPUs (AMD EPYC).", "Together these used 8.3 vCPU-hours."]}}